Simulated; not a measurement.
{"formula": "Ba3Ga8", "space_group": "Immm", "property": "magnetic ground state among collinear orders", "method": {"name": "r²SCAN", "program": "dft", "known_error": "On metals with no moment on V to Ni or in an f shell in our tests, it told rightly whether a magnet has a net moment or is an antiferromagnet in 4 of 7, gave moments to 7 of 18 that have no magnetic order, and made weak magnets' moments several times too large. Its competing phases and elements may have used any of our builds. Put on one zero, their energies agreed within 0.13 meV per atom in nine of ten, but about one magnetic run in fifty ended in another state."}, "notes": ["The moments are spins alone, and a site's is that within a sphere whose radius is about 0.4 of its atom's shortest bond.", "A label such as Ga2 counts that element's sites, in the structure's order."], "caution": "Some of these results are doubtful; see the notes after them.", "values": {"magnetic_order": "antiferromagnetic", "kind_of_order_is_decided_in_this_method": true, "net_moment_μB_per_formula_unit": 0.0, "site_moments_μB": {"Ga2": [0.06, -0.06], "Ga4": [0.07, -0.07]}, "list_of_orders": [{"order": "the ground state's order", "energy_meV_per_magnetic_atom": -6.8}, {"order": "no moments", "energy_meV_per_magnetic_atom": 0}]}, "structure": {"cell": {"a": 4.44, "b": 4.908, "c": 26.079}, "sites": [["Ba", "2a", 0, 0, 0], ["Ba", "4j", 0.5, 0, 0.1506], ["Ga", "4i", 0, 0, 0.2489], ["Ga", "4i", 0, 0, 0.4501], ["Ga", "4j", 0.5, 0, 0.303], ["Ga", "4j", 0.5, 0, 0.4031]], "relaxed_in": "r²SCAN", "starting_structure": "a calculated one, made by putting other elements into a structure from the Materials Project or the Crystallography Open Database and relaxing it with the learned potential PET-OMat"}, "ground_state": {"method": "r²SCAN", "program": "dft", "energy_above_hull_meV_per_atom": 15}, "notes_on_the_results": {"notes": ["By their coarse meshes of k-points, the list's energies can be several meV off.", "Spins are opposed in all of the Ga2–Ga4 pairs at 2.54 Å and in all of the Ga2–Ga2 pairs at 2.60 Å. The spins form alternating (001) layers, 1.2 to 8.0 Å apart. Only some starts reach its moments, and DFT often gives such a metal moments that the real one lacks, so this one's may not be real.", "This is the lowest state found from seven collinear starts. The list's distances and energies, per magnetic atom, are from rougher runs with fewer k-points, on the structure relaxed from parallel spins. With the two compared states relaxed and with the full k-points, this state lies 5.5 meV per magnetic atom below the state without moments. The atoms that count as magnetic here are half of the Ga."]}}